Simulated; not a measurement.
{"formula": "Ge3SeS2", "space_group": "P2_1/m", "property": "point defect", "of": {"defect": "interstitial H"}, "method": {"name": "r²SCAN+rVV10 supercell at one k-point, searched from several starting structures in PBEsol, corrected for its size, and set against HSE06's band edges", "program": "VASP 6.6.1, with our DFT code for the band edges and the permittivity, and pydefect 0.10.1 for the correction", "known_error": "Hydrogen's levels were 0.07 eV from measured ones on average in eight semiconductors; formation energies were 0.5 eV off for Schottky and Frenkel pairs, nearly all in halides, and a like calculation of neutral oxygen vacancies was 0.8 eV off."}, "notes": ["Charges from +1 to −1 were calculated, in a supercell of 72 atoms whose images lie 11.6 Å apart. There, at one mean-value k-point, away from Γ, VASP relaxed 14 defect structures with PBEsol, and then, with r²SCAN+rVV10, the best at each charge that the defect held. A relaxation stops, often at its first step in the second functional, once it is predicted to gain under 4 meV more in the first or 8 meV in the second, and that gain is counted. One that runs out of steps may have up to 50 meV left. The size correction (after Kumagai and Oba) uses a static permittivity of 18 to 32 by axis.", "H₂ is taken as no richer than at 1000 K and 1 bar, and all else is at 0 K. Steam and hydrogen's other gaseous compounds are counted only as solids at 0 K, so in a crystal that hydrogen reduces easily the true formation energy is higher.", "Only its likeliest places were calculated, so a lower one may have been missed. Only the nearest neighbours are listed, so longer bonds may be left out."], "caution": "The crystal's structure or ground state is in some doubt; see the notes after the results.", "structure": {"cell": {"a": 5.785, "b": 3.664, "c": 12.435, "beta": 98.87}, "sites": [["Ge", "2e", 0.1215, 0.25, 0.1519], ["Ge", "2e", 0.255, 0.25, 0.4931], ["Ge", "2e", 0.3393, 0.25, 0.8312], ["Se", "2e", 0.5227, 0.25, 0.2841], ["S", "2e", 0.7333, 0.25, 0.9491], ["S", "2e", 0.9478, 0.25, 0.6117]], "relaxed_in": "r²SCAN+rVV10", "starting_structure": "a calculated one from the Alexandria database"}, "values": {"host_band_gap_eV": 0.9, "stable_charges": [1, -1], "transition_levels": [{"charges": "+1/-1", "above_valence_band_eV": 0.4, "below_conduction_band_eV": 0.5}], "formation_energy_with_fermi_level_at_valence_band_top_eV": {"+1": 1.06, "-1": 1.86}, "formation_energy_with_fermi_level_in_mid_gap_eV": 1.42, "growth_for_these_energies": {"favours_the_defect": "most", "chemical_potentials_from_elements_at_0_K_eV": {"H": -0.71}, "in_equilibrium_with": ["H₂ gas at 1000 K and 1 bar"]}}, "ground_state": {"method": "r²SCAN+rVV10", "program": "our DFT code", "energy_above_hull_meV_per_atom": 64, "magnetic_order": "none"}, "notes_on_the_results": {"notes": ["Aligned by the mean electrostatic potential, HSE06's valence-band top lies 0.14 eV below r²SCAN+rVV10's, and its conduction-band bottom 0.19 eV above r²SCAN+rVV10's, whose gap is 0.57 eV with the supercell's settings. Unless it is said below, a deep level stays put while those edges move, so its depth changes by that edge's shift.", "The level (+1/−1) takes more than one electron at once (negative U), and there the charge 0 lies 0.38 eV higher by a hydrogen-like estimate.", "At a charge of +1, it has 1 S at 1.37 Å, and 2 Ge atoms have moved 0.6 to 0.8 Å away from it. At a charge of −1, it has 2 Ge at 1.73 to 1.76 Å.", "The remaining notes are on the crystal's structure and ground state.", "At its size, the gap in r²SCAN+rVV10 is typically 20 to 40% too narrow, by our tests, and can be under half the real one."]}, "run_times": {"this_property": ["Our DFT code, r²SCAN single point, 2 runs (12 atoms): 9 s (40 k-points) and 20 s (144 k-points) on 4 vCPUs (AMD EPYC).", "Our DFT code, r²SCAN single point with band energies (12 atoms, 100 k-points, bands at 148 k-points): 15 s on 16 vCPUs (AMD EPYC).", "Our DFT code, r²SCAN single point with band energies, 2 runs (12 atoms, 100 k-points): 17 s (bands at 22 k-points) and 17 s (bands at 30 k-points) on 4 vCPUs (AMD EPYC).", "Our DFT code, HSE06 single point with band energies (12 atoms, 70 k-points, bands at 6 k-points): 3.4 min on 16 vCPUs (AMD EPYC).", "Our DFT code, r²SCAN single point with band energies (12 atoms, 70 k-points, bands at 4 k-points): 19 s on 4 vCPUs (AMD EPYC).", "Our DFT code, r²SCAN DFPT Γ-point phonons, permittivity and Born charges with their ground state (12 atoms, 100 k-points, further k-points of its own for the field's response): 1.7 min on 16 vCPUs (AMD EPYC).", "pydefect, finite-size charge corrections, 14 runs: 2 to 4 s each on 4 vCPUs (AMD EPYC), summing to 39 s.", "Its runs, timed or not, include those on the perfect crystal, and any on an element, but not those behind its hull of competing phases."]}}